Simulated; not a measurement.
{"formula": "SmPuN2Br", "space_group": "P2_1/m", "property": "relaxed structure and formation energy", "method": {"name": "r²SCAN", "program": "Our DFT code, and our DFT code for spin–orbit coupling", "known_error": "On compounds of Pa to Cm in our tests, with or without rVV10, it missed over 50 measured formation enthalpies by 0.07 to 0.08 eV per atom and 147 volumes by 2.2% on average."}, "notes": ["A learned potential took the relaxation's first steps, and DFT finished it. No distortion of lower symmetry was looked for, except any that an order of spins or orbitals brings, so the crystal may be unstable against one.", "The values with spin–orbit coupling rest on a further run, with no atom moved and the spins started along c. All the others leave it out. With Pa to Cm we haven't tested the coupling's effect on the formation energy against measurement, and it can differ much between functionals and between programs.", "The hull is built from a list of measured and predicted phases of these elements, in the same method. Most of those were relaxed by a learned potential and then loosely by DFT, which in a few left the potential's cell as it was.", "The density takes Pu's mass number as 244.", "A label such as N1 counts that element's sites, in the structure's order.", "Our list of phases has no other structure of this formula, so none was compared.", "Sm is calculated as trivalent, with its 4f electrons held in the core, so their moment and levels are left out. Its PAW file is pslibrary's, regenerated with an added f projector that was set by agreement with VASP.", "A partly filled 5f shell has several states in r²SCAN, and a calculation can end in one that is up to 0.1 eV per atom above the lowest, with another gap and another ranking of the magnetic orders.", "The moments on plutonium are the spins alone, without the orbital moment, which opposes the spin and is usually as large or larger. The real moments on plutonium, and their order, may be quite different, or they may vanish.", "Plutonium has no stable isotope, so this crystal is radioactive.", "Its gap is called direct or indirect in the zone of the magnetic cell, which is twice as large as the crystal's primitive cell and folds its bands. r²SCAN puts the filled 5f levels of plutonium too high and the empty ones too low, so the real gap may be much wider than r²SCAN's, as it was by 1.5 to 2 eV in our tests of three dioxides.", "r²SCAN can choose the wrong magnetic order, or give one to a crystal that really has none."], "caution": "Some of these results are doubtful; see the notes after them.", "values": {"formation_energy_eV_per_atom": -1.762, "energy_above_hull_meV_per_atom": 1, "band_gap_eV": 0.61, "gap_is_direct": false, "least_direct_gap_eV": 0.74, "density_g_per_cm3": 7.67, "volume_Å3_per_atom": 21.74, "magnetic_order_without_4f_moments": "antiferromagnetic", "kind_of_order_is_decided_in_this_method": false, "net_moment_without_4f_moments_μB_per_formula_unit": 0.0, "formation_energy_with_spin_orbit_eV_per_atom": -1.783, "band_gap_with_spin_orbit_eV": 0.52, "dimensions_of_bonding": 3, "is_polar": false, "nearest_neighbours_Å": {"Pu–N": 2.13, "Sm–N": 2.32, "Sm–Br": 3.15}, "neighbours": {"Sm": "4 N (3 at 2.32 and 1 at 2.49 Å) and 3 Br (1 at 3.15 and 2 at 3.38 Å)", "Pu": "4 N (1 at 2.13, 2 at 2.21 and 1 at 2.23 Å), 3 Br (1 at 3.17 and 2 at 3.77 Å), 2 Pu at 3.49 Å and 2 Sm at 3.54 Å", "N1": "3 Pu (2 at 2.21 and 1 at 2.23 Å) and 1 Sm at 2.49 Å", "N2": "1 Pu at 2.13 Å and 3 Sm at 2.32 Å", "Br": "3 Sm (1 at 3.15 and 2 at 3.38 Å) and 3 Pu (1 at 3.17 and 2 at 3.77 Å)"}, "shortest_distances_of_other_pairs_Å": {"Sm–Sm": 3.52}, "lowest_mixture_of_other_formulas": [{"formula": "Pu2N2Br", "space_group": "P-3m1", "share_of_atoms": 0.4, "formation_energy_eV_per_atom": -1.739, "structure_is_from": "Alexandria"}, {"formula": "Sm2PuN4", "space_group": "Pbam", "share_of_atoms": 0.28, "formation_energy_eV_per_atom": -1.499, "structure_is_from": "Alexandria"}, {"formula": "Sm2NBr3", "space_group": "P-1", "share_of_atoms": 0.24, "formation_energy_eV_per_atom": -2.115, "structure_is_by_analogy": true}, {"formula": "SmN", "space_group": "Fm-3m", "share_of_atoms": 0.08, "formation_energy_eV_per_atom": -1.738, "structure_is_from": "the Materials Project"}], "energy_above_that_mixture_meV_per_atom": 1}, "structure": {"cell": {"a": 7.048, "b": 4.176, "c": 7.798, "beta": 108.68}, "sites": [["Sm", "2e", 0.153, 0.25, 0.4189], ["Pu", "2e", 0.1549, 0.25, 0.9241], ["N", "2e", 0.9514, 0.25, 0.0913], ["N", "2e", 0.9984, 0.25, 0.6407], ["Br", "2e", 0.5289, 0.25, 0.283]], "relaxed_in": "r²SCAN", "before_relaxation": {"source": "a calculated one from the Alexandria database", "space_group": "P2_1/m", "cell": {"a": 7.091, "b": 4.136, "c": 7.863, "beta": 108.41}, "sites": [["Sm", "2e", 0.1576, 0.25, 0.4211], ["Pu", "2e", 0.1505, 0.25, 0.9198], ["N", "2e", 0.9641, 0.25, 0.0989], ["N", "2e", 0.9988, 0.25, 0.6398], ["Br", "2e", 0.5279, 0.25, 0.2764]]}}, "notes_on_the_results": {"notes": ["The earlier builds can't add it with PAW files that hold 4f electrons in the core. The runs started from the ground state's moments, but not from its filling of the f orbitals, and may have ended in another. The two runs' gaps are 0.61 eV with the coupling and 0.70 eV without it, and the gap that is given adds that change to the ground state's own. The run with the coupling was started afresh, and also from the state without it. The starts ended within 0.1 meV per atom of each other, and the first is given. The spins' common axis was held where it started, and another may be lower in energy.", "Through its 4 N and 3 Br, Sm shares a face with 1 Pu, edges with 6 Sm and 3 Pu, and corners with 6 Pu. Through its 4 N and 3 Br, Pu shares a face with 1 Sm, edges with 3 Sm and 6 Pu, and corners with 6 Sm.", "The formation energy is relative to rhombohedral Sm (with weak antiferromagnetic 5d moments in r²SCAN; another order or stacking of that metal may lie slightly lower), distorted δ-Pu (not its usual form, antiferromagnetic in r²SCAN, unlike the real metal), N₂ molecules and solid Br₂.", "Formation energies here have false steps from one lanthanide to the next. The energy above the hull mostly cancels these steps. These calculations overstate the lanthanides' contraction. In our r²SCAN tests against measured cells, insulators' volumes were typically 2% too large with Pr or Nd and 1 to 2% too small with Dy to Tm, against 0.5% too large with Y, La or Lu. Sm's empty 4f level may really lie below the conduction band, and narrow the gap.", "The magnetic order is undecided, since the lowest states are too close to rank with confidence."]}, "run_times": {"relaxation_and_ground_state": ["The learned potential PET-OMat, first guess at the structure, which DFT may not use (10 atoms): 10 s on 4 vCPUs (AMD EPYC).", "Our DFT code, r²SCAN single point, 9 runs (10 atoms, spin-polarised): from 19 s (50 k-points) to 35 s (96 k-points, light settings) on 4 vCPUs (AMD EPYC), summing to 3.8 min.", "Our DFT code, r²SCAN single point, 13 runs (spin-polarised): from 16 s (20 atoms, 30 k-points, light settings) to 3.9 min (40 atoms, 24 k-points, light settings) on 16 vCPUs (Intel Xeon), summing to 14 min.", "Our DFT code, r²SCAN relaxation (10 atoms, 96 k-points, spin-polarised, 8 steps): 2.2 min on 16 vCPUs (Intel Xeon).", "Our DFT code, r²SCAN single point with band energies, 3 runs (20 atoms, 100 k-points, spin-polarised): from 47 s (bands at 10 k-points) to 1.7 min (bands at 116 k-points) on 16 vCPUs (Intel Xeon), summing to 3.6 min.", "Our DFT code, r²SCAN single point with band energies (20 atoms, 30 k-points, bands at 13 k-points, spin-polarised): 22 s on 16 vCPUs (Intel Xeon).", "Our DFT code, r²SCAN+SOC single point with band energies, 2 runs (20 atoms, 30 k-points, bands at 13 k-points, with a search for the band edges over many further k-points): 4.1 min (after an SCF without the coupling) and 4.4 min on 16 vCPUs (Intel Xeon).", "Together these used 7.9 vCPU-hours."]}}